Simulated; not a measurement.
{"fragment": "HI", "formula": "HI", "covered_by": "Br*, 7 in the cell, or 6.2 a nm²", "face": "Mo(110)", "about": "Part of a network of reactions for the thermal atomic layer deposition of Mo on itself. The slab was cut from the crystal at rev-vdW-DF2's lattice (a = 3.149 Å), and is 6.7 Å thick, with its lowest 50% of atoms held. In rev-vdW-DF2's tests of this slab with Cl, CO and an adatom, a finer k-mesh than the energies' moved an energy of adsorption by up to 0.03 eV (1.5%), a wider cell (where the site was the same) by 0.02 eV (0.8%), and more held layers by 0.02 eV (0.9%), where the percentages are of those energies' mean size. ", "method": "Plane-wave PAW DFT in our DFT code. rev-vdW-DF2 made the structures and vibrations, from starts that learned potentials proposed, and r²SCAN+rVV10, optB88-vdW and RPBE are single points on those structures. optB88-vdW is close kin to rev-vdW-DF2, so their agreement shows little. RPBE has no dispersion, so it binds large fragments too weakly, to the slab and to each other. A star marks what is adsorbed. Energies are electronic, with no zero-point energy unless they say so. PET-MAD ran with D3 dispersion. The slab is Mo64, with its lowest 32 atoms held, in a cell of 1.12 nm² by 25 Å, with a dipole correction. Its k-mesh is 2×2 shifted for structures and 3×3 for energies, which are extrapolated from a Gaussian smearing of 0.2 eV. Each energy had a search for lower electronic states. rev-vdW-DF2's also tested for a magnet, and the other methods have spin only where it found one. In a bond or a structure the slab's atoms are marked (s) and the layer's (l), and z is from the slab's highest atom under the layer alone. Atoms count as bonded within 1.22 times the sum of their covalent radii plus 0.1 Å, and hollows of different stacking aren't told apart. Wavenumbers are with the slab held still, so by the reduced mass the stretch of a bond to one of its atoms is too low, by up to about half where that atom is much the lighter. The layer is held still too, so the stretch of a heavy atom's bond to one of its light atoms can be several times too low. The layer's copies are spectators, and whatever the equation names is added to them. Every structure has that same count, which stay whole on the slab but are arranged anew, and its energy is taken against the layer alone, as its own search arranged it, which needn't be the lowest way. What is added can squeeze the spectators into the rest of a small cell, which can cost more than on a wide face at this coverage. Only a metal atom that is added, bare or in a complex, may bond to spectators, and not if one of its ligands is their like. Any other bond to one counts as another species, and so as another step. Whether such a layer would form, or last at a process's temperature, isn't tested here.", "the_layer_alone_in_rev-vdW-DF2": {"copies_by_their_bonds": {"Br to 3 Mo": 6, "Br to 4 Mo": 1}}, "known_errors": ["Against 9 binding energies of H, O and small molecules on Ru, Rh and Ir, derived from measurements, the mean absolute error was 0.33 eV (29% of the mean size) in rev-vdW-DF2, 0.49 (43%) in r²SCAN+rVV10, 0.33 (29%) in optB88-vdW and 0.29 (25%) in RPBE. In rev-vdW-DF2, all of them were too strong. RPBE's error is mostly that of NH₃ and two alkanes, which it binds too weakly or not at all. In rev-vdW-DF2, 7 differences between them of over 0.2 eV (0.61 on average) were 25% off, and 100% had the right sign. So rev-vdW-DF2 missed our pass mark (0.2 eV and 25%, with differences under 50% off and 85% right in sign). Trends between faces are barely tested. No measured case had a halogen, a precursor or a large ligand, or was on Mo or a compound.", "That check is of clean faces. Among spectators only two values were checked, water's binding among O on Ru and CO's barrier to burning among O on Rh (with 0.44 of a layer, against the measured 0.5), and the mean absolute error was 0.18 eV (20% of the mean size) in rev-vdW-DF2, 0.33 (37%) in r²SCAN+rVV10, 0.18 (21%) in optB88-vdW and 0.27 (30%) in RPBE. These are too few for a pass.", "A lower arrangement may exist. A fragment that is no step's reactant has seldom had such a start.", "Of 161 random states and tops on covered faces, a search twice as long from another seed found one lower by over 0.1 eV for 29 (18%), by 1.12 eV at most, and only a higher one for 25. It found one for 1 of the 2 that had none.", "In 14 random cases with no spin in the narrower cells, VASP's r²SCAN+rVV10 gave the saddles' heights over their two ends within 0.008 eV of this program's on average (1.0% of their mean size), and 0.04 eV at worst."], "search": "The learned potential PET-MAD relaxed 56 starts, and then 32 changes to the lowest. Some were set aside, as it broke up (15 starts). Another learned potential relaxed the lowest again. DFT relaxed 5 of the proposed structures.", "reaction": "HI(g) → HI*", "its_energy_eV": {"covered": {"rev-vdW-DF2": -0.63, "r²SCAN+rVV10": -0.69, "optB88-vdW": -0.63, "RPBE": 0.19, "range": "0.88 eV, 164% of their mean size (0.06 eV without RPBE)", "signs": "differ, but only by RPBE's"}, "clean": {"rev-vdW-DF2": -0.91, "r²SCAN+rVV10": -1.01, "optB88-vdW": -0.89, "RPBE": -0.32}}, "rise_from_the_clean_face_eV": {"rev-vdW-DF2": 0.28, "r²SCAN+rVV10": 0.32, "optB88-vdW": 0.26, "RPBE": 0.5, "range": "0.24 eV, 71% of their mean size (0.06 eV without RPBE)", "signs": "agree"}, "in_rev-vdW-DF2": {"bonded": "I to 3 Mo", "bonded_on_the_clean_face": "I to 2 Mo", "bonds_to_the_slab_Å": {"I1–Mo(s)": [2.8, 3.01, 3.35]}, "own_bonds_Å": {"I1–H2": 1.72}, "bader_charge_e": -0.05, "bader_charges_e": {"I1": 0.04, "H2": -0.09}, "work_function_eV": {"the_layer_alone": 4.38, "with_it": 4.2}, "wavenumbers_cm-1": "49 67 99 292 419 1593", "to_the_nearest_spectators_Å": ["I1–Br(l) 3.74", "I1–Br(l) 3.82", "I1–Br(l) 3.86"], "structure_Å": "I1 0.00 0.00 2.40; H2 -0.13 1.48 3.27; Mo(s) -0.10 -2.18 -0.14; Mo(s) -0.97 0.43 -0.19; Mo(s) 1.74 0.45 -0.01; Br(l) 3.52 1.20 2.04; Br(l) -0.17 3.80 2.04; Br(l) -0.22 -3.83 2.01"}, "doubts": ["Some of these results are doubtful; see the notes after them."], "notes_on_the_results": {"doubts": ["In rev-vdW-DF2 1 of 5 starts of HI* on the clean face didn't stay as they were. The lowest of those became H* + I*, 2.49 eV below the given state, which may be short-lived."]}, "run_times": ["a search for a fragment's layers with the learned potential PET-MAD (78 atoms): 1,186 s on 16 vCPUs (AMD EPYC).", "anneals by molecular dynamics, and relaxations with a learned potential, and not DFT (71 atoms): 87 s on one shared H100.", "relaxations with a learned potential, and not DFT, 2 runs (71 to 73 atoms): 1 to 2 s each on one shared H100.", "rev-vdW-DF2 relaxation of a slab in our DFT code, 9 runs (71 to 73 atoms): 37 to 216 s each on 16 vCPUs (AMD EPYC).", "rev-vdW-DF2 single point on a slab in our DFT code, with a search for lower electronic states, 5 runs (71 to 73 atoms): 45 to 333 s each on 16 vCPUs (AMD EPYC).", "a search for a fragment's poses with the learned potential PET-MAD (66 atoms): 102 s on 16 vCPUs (AMD EPYC).", "a search for a fragment's poses among spectators with the learned potential PET-MAD (73 atoms): 212 s on 16 vCPUs (AMD EPYC).", "r²SCAN+rVV10 single point on a slab in our DFT code, with a search for lower electronic states, 2 runs (71 to 73 atoms): 154 to 352 s each on 16 vCPUs (AMD EPYC, Intel Xeon).", "optB88-vdW single point on a slab in our DFT code, with a search for lower electronic states, 2 runs (71 to 73 atoms): 75 to 116 s each on 16 vCPUs (AMD EPYC, Intel Xeon).", "RPBE single point on a slab in our DFT code, with a search for lower electronic states, 2 runs (71 to 73 atoms): 41 to 45 s each on 16 vCPUs (AMD EPYC).", "rev-vdW-DF2 force constants of an adsorbate by finite differences in our DFT code (73 atoms): 211 s on 16 vCPUs (Intel Xeon)."]}